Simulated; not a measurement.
{"formula": "Sr4OBr6", "space_group": "P6_3mc", "property": "refractive index and optical absorption", "method": {"name": "r²SCAN+rVV10 by independent particles, moved to HSE06's gap, without excitons, local fields, phonons or spin–orbit coupling", "program": "dft", "known_error": "In our tests on 54 crystals with direct gaps over 1.2 eV, it missed the refractive index measured below the gap by 3% on average, while Abbe numbers were about a quarter too high, and absorption near the edge was often only half the measured."}, "notes": ["The remaining notes are on the crystal's structure and ground state.", "The gap of a halide in r²SCAN+rVV10 is typically 25 to 35% too narrow, by our tests."], "values": {"refractive_index_at_long_wavelengths": 1.84, "electronic_permittivity": 3.37, "refractive_index_at_589_nm": 1.87, "birefringence_at_long_wavelengths": 0.007, "birefringence_at_589_nm": 0.007, "abbe_number": 37, "onset_of_direct_absorption_at_1_per_μm_eV": 5.8, "onset_above_band_gap_eV": 0.07, "onset_of_direct_absorption_at_10_per_μm_eV": 6.52, "direct_absorption_at_589_nm_per_μm": 0, "efficiency_of_an_ideal_solar_cell_0.5_μm_thick_by_direct_absorption_percent": 0.0}, "structure": {"cell": {"a": 9.835, "c": 7.522}, "sites": [["Sr", "2b", "1/3", "2/3", 0], ["Sr", "6c", 0.2002, 0.7998, 0.4135], ["O", "2b", "1/3", "2/3", 0.3138], ["Br", "6c", 0.1372, 0.8628, 0.027], ["Br", "6c", 0.4665, 0.5335, 0.7096]], "relaxed_in": "r²SCAN+rVV10", "starting_structure": "a calculated one from the Materials Project"}, "ground_state": {"method": "r²SCAN+rVV10", "program": "dft", "energy_above_hull_meV_per_atom": 0, "magnetic_order": "none"}, "notes_on_the_results": {"notes": ["Every transition is moved up by 0.64 eV, which makes the least direct gap 5.74 eV, as in HSE06. That is also its band gap, to within 0.02 eV.", "The transition across r²SCAN+rVV10's least direct gap, at Γ, is allowed: its Kane energy 2|p|²/m is 4.27 eV, as a mean over polarisations (6.4 across c and 0.00 along c). That is summed over the 2 transitions within about 0.03 eV of the lowest. Another strong transition lies only 0.14 eV higher, and isn't counted.", "Some polarisation reaches 1 per μm at 5.77 eV, and at 5.91 eV all of them do, a spread of 0.14 eV. By axis, it is first reached at 5.77 eV across c and 5.91 eV along c.", "Up to 13 eV, the mean ε₂, smoothed, has a peak of 7.5 at 7.8 eV.", "The onsets share the error of HSE06's gap. In our tests on crystals other than halides to which it gave 4 to 6 eV, HSE06 missed 14 measured band gaps by 0.4 eV on average, nearly always too narrow, and 28 edges of absorption by as much, either way."]}, "run_times": {"this_property": ["HSE06 single point with band energies (22 atoms, 12 k-points, bands at 5 k-points): 62 s on 16 vCPUs (AMD EPYC).", "r²SCAN+rVV10 single point with independent-particle optics, 2 runs (22 atoms, 36 k-points): 1.9 min (1 k-point for the optics, 102 empty bands) and 35 min (151 empty bands) on 4 vCPUs (Intel Xeon).", "Together these used 2.7 vCPU-hours."]}}